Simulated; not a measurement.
{"formula": "C9H11MnN9O2", "space_group": "C2/c", "property": "magnetic ordering temperature, exchange couplings and magnons", "method": {"name": "r²SCAN+rVV10 fit to collinear orders' energies, with a classical Monte Carlo", "program": "The DFT code and UppASD 6.0.2", "known_error": "On insulators in our tests, it came within a quarter of the measured ordering temperature for 8 of 17, and was mostly too high."}, "notes": ["These values belong to the calculated collinear order, which may well not be the real one, and another order would have others.", "The couplings are from the energies of collinear orders, with the relaxed crystal held. 10 runs were made, in cells of up to 128 atoms. The k-meshes have 8 to 24 points.", "The model leaves out anisotropy, which can hold a collinear order against a small gain.", "The Curie–Weiss temperature is much rougher than an ordering temperature, and can have the wrong sign where couplings compete.", "A coupling's neighbours are the number of such pairs that an atom of its first site has, on average.", "With the same couplings, quantum spins S would have mean-field and Curie–Weiss temperatures (S + 1)/S times as large as these classical ones.", "For Cr, Mn, Fe and Ni, r²SCAN's couplings are about 1.2 to 2.2 times too strong (judging by Alaei et al., arXiv:2504.15764). Classical spins order too low, which partly hides that in the temperature.", "The remaining notes are on the crystal's structure and ground state.", "r²SCAN makes azides too stable beside N₂. So an azide can seem stable though the real one would release energy by giving off N₂.", "Without a U, the gap in r²SCAN+rVV10 of a compound with moments on an open d shell can be several times too narrow.", "r²SCAN+rVV10 can choose the wrong magnetic order, or give one to a crystal that really has none."], "caution": "Some of these results are doubtful; see the notes after them.", "structure": {"cell": {"a": 17.115, "b": 11.692, "c": 6.374, "beta": 106.22}, "sites": [["Mn", "4e", 0, 0.0697, 0.25], ["C", "4e", 0, 0.5015, 0.25], ["C", "8f", 0.0679, 0.323, 0.2527], ["C", "8f", 0.0706, 0.442, 0.2567], ["C", "8f", 0.1386, 0.2533, 0.2446], ["C", "8f", 0.2174, 0.3079, 0.2494], ["O", "8f", 0.1855, 0.0766, 0.2037], ["N", "4e", 0, 0.2654, 0.25], ["N", "8f", 0.0619, 0.0783, 0.6154], ["N", "8f", 0.0796, 0.1725, 0.6913], ["N", "8f", 0.0968, 0.2628, 0.7592], ["N", "8f", 0.123, 0.1457, 0.2235], ["H", "4e", 0, 0.5939, 0.25], ["H", "8f", 0.126, 0.4877, 0.2604], ["H", "8f", 0.1557, 0.0031, 0.1712], ["H", "8f", 0.21, 0.3607, 0.1034], ["H", "8f", 0.2375, 0.3637, 0.3922], ["H", "8f", 0.2363, 0.2559, 0.7475]], "relaxed_in": "r²SCAN+rVV10", "starting_structure": "a measured one from the Crystallography Open Database"}, "values": {"curie_temperature_K": null, "mean_field_temperature_K": 32, "curie_weiss_temperature_K": 32, "model_keeps_the_order": false, "magnon_bandwidth_meV": null, "mean_spins_with_what_they_induce_μB": {"Mn": 5.0}, "chief_couplings": [{"pair": "Mn–Mn", "distance_Å": 3.58, "neighbours": 2, "J_meV": 4.21}, {"pair": "Mn–Mn", "distance_Å": 6.37, "neighbours": 2, "J_meV": -0.1}, {"pair": "Mn–Mn", "distance_Å": 9.27, "neighbours": 2, "J_meV": -0.01}]}, "ground_state": {"method": "r²SCAN+rVV10", "program": "dft", "energy_above_hull_meV_per_atom": 364, "magnetic_order": "ferromagnetic", "kind_of_order_is_decided_in_this_method": false}, "notes_on_the_results": {"notes": ["They are fitted to E = −Σ J e·e over pairs of unit vectors, so a positive J favours parallel spins. There are 3 couplings, out to 9.3 Å, which take in those of longer bonds. The fit misses the energies by 0.01 meV per spin, where those energies span 8.4 meV per spin.", "All of one atom's couplings add up to: Mn +8.19 meV.", "Cooled in UppASD, the model ends in another collinear order, 0.02 meV per spin below this order. That gain is 0.6% of the cooled state's energy. In that state the Mn–Mn pairs at 9.27 Å that are parallel in this order have a mean cosine of −1.00.", "In a classical Monte Carlo (UppASD) the cooled state orders at 2.2 K, against 32 K in mean field. Since that state isn't the collinear order that was calculated, only the mean-field figure, which is nearly the same for both, is given as a value. Its couplings of over a twentieth of the strongest join the spins only into chains. The Monte Carlo's figure then rests on what little holds the order together, and on the shape of the sample that was simulated, so it isn't given as a value. Whether and where the real crystal orders would also depend on quantum fluctuations and on the anisotropy, which is left out.", "The remaining notes are on the crystal's structure and ground state.", "The magnetic order is undecided, since the lowest states are too close to rank with confidence."]}, "run_times": {"this_property": ["r²SCAN+rVV10 single point, 10 runs (spin-polarised): from 18 s (64 atoms, 24 k-points) to 33 s (128 atoms, 12 k-points) on 16 vCPUs (AMD EPYC), summing to 4.4 min.", "UppASD, classical Heisenberg Monte Carlo temperature scan with the model's ground state (2 spins and 6 couplings per cell, supercells of some thousands of spins): 29 s on 16 vCPUs (AMD EPYC).", "Together these used 78 vCPU-minutes."]}}